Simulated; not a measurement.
{"formula": "Ba4GeAs4", "space_group": "P-43n", "property": "band gap under pressure", "method": {"name": "r²SCAN+rVV10, from cells of slightly less and more volume with the shape and atoms relaxed, at 0 K", "program": "dft", "known_error": "In our tests of r²SCAN on nine mostly stiff crystals without moments, the gap's dE/d ln V was on average 1.0 eV from the measured one and its dE/dP 7 meV per GPa, though a soft crystal's error per GPa can be many times that."}, "notes": ["The remaining notes are on the crystal's structure and ground state.", "The gap in r²SCAN+rVV10 is typically 20 to 30% too narrow, by our tests."], "caution": "Some of these results are doubtful; see the notes after them.", "structure": {"cell": {"a": 13.398}, "sites": [["Ba", "8e", 0.1437, 0.1437, 0.1437], ["Ba", "24i", 0.0969, 0.3563, 0.8685], ["Ge", "2a", 0, 0, 0], ["Ge", "6c", 0.25, 0.5, 0], ["As", "8e", 0.3936, 0.3936, 0.3936], ["As", "24i", 0.1053, 0.3507, 0.6145]], "relaxed_in": "r²SCAN+rVV10", "starting_structure": "a measured one from the Crystallography Open Database"}, "values": {"gap_slope_with_pressure_meV_per_GPa": -13.9, "gap_slope_with_log_volume_eV": 0.57, "least_direct_gap_slope_with_log_volume_eV": 0.71, "hydrostatic_bulk_modulus_GPa": 41.0}, "ground_state": {"method": "r²SCAN+rVV10", "program": "dft", "energy_above_hull_meV_per_atom": 0, "band_gap_eV": 1.12, "magnetic_order": "none"}, "notes_on_the_results": {"notes": ["With 2% less and more volume (steps of 0.02 in ln V), and the shape and atoms relaxed, the pressure changes by +0.86 and −0.78 GPa, which is a bulk modulus of 41.0 GPa.", "The r²SCAN+rVV10 gap changes by −14 meV when squeezed and by +9 meV when stretched, so dE/d ln V is 0.57 eV and dE/dP is −13.9 meV per GPa.", "The least direct gap changes by −15 meV when squeezed and by +13 meV when stretched, so its dE/d ln V is 0.71 eV and its dE/dP is −17.3 meV per GPa.", "A slope of under 1 eV in the volume is within the method's error, so even its sign is unsure."]}, "run_times": {"this_property": ["r²SCAN+rVV10 relaxation in a fixed cell, 3 runs (72 atoms, 3×3×3 k-mesh): from 50 s (1 step) to 1.8 min (4 steps) on 16 vCPUs (AMD EPYC), summing to 3.8 min.", "r²SCAN+rVV10 single point with band energies, 3 runs (72 atoms, 4 k-points, bands at 22 k-points): 2.2 to 2.7 min each on 16 vCPUs (AMD EPYC), summing to 7.4 min.", "Together these used 3.0 vCPU-hours."]}}